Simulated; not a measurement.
{"formula": "MgNi2", "space_group": "P6_3/mmc", "property": "electric field gradients and quadrupole couplings", "method": {"name": "r²SCAN", "program": "our DFT code", "known_error": "In our tests on 74 crystals, none a known magnet or with a U, 83 quadrupole couplings lay typically 10% from the measured ones, but small ones can be far off, and in four salts with nearly degenerate d orbitals Fe's Mössbauer splittings were mostly 1.6 to 3 times too large."}, "notes": ["The gradients are for atoms at rest. Vzz is the tensor's principal value of largest size. A coupling is the size of eQVzz/h, for the isotope's tabulated quadrupole moment Q (Stone, IAEA, INDC(NDS)-0833, 2021). A site's number counts its element's sites in the structure's order.", "The gradients are those of the magnetic state, whose order, uneven filling of the orbitals or slight distortion can give a site a gradient or an asymmetry that the structure's symmetry forbids. Where it makes a site's atoms differ, the largest is given. An NQR line leaves out the hyperfine field of that order, which would split it."], "caution": "Some of these results are doubtful; see the notes after them.", "values": {"sites": {"Mg1": {"Vzz_1e21_V_per_m2": -0.12, "asymmetry": 0.0, "Vzz_axis": "along c (towards a neighbouring Mg)", "isotope": "25Mg", "quadrupole_coupling_size_MHz": 0.576, "highest_NQR_line_MHz": 0.173}, "Mg2": {"Vzz_1e21_V_per_m2": 0.04}, "Ni1": {"Vzz_1e21_V_per_m2": -2.64, "asymmetry": 0.0, "isotope": "61Ni", "quadrupole_coupling_size_MHz": 10.3, "highest_NQR_line_MHz": 5.16}, "Ni2": {"Vzz_1e21_V_per_m2": -2.21, "asymmetry": 0.07, "isotope": "61Ni", "quadrupole_coupling_size_MHz": 8.64, "highest_NQR_line_MHz": 4.33}, "Ni3": {"Vzz_1e21_V_per_m2": 1.37, "asymmetry": 0.85, "isotope": "61Ni", "quadrupole_coupling_size_MHz": 5.37, "highest_NQR_line_MHz": 2.99}}}, "structure": {"cell": {"a": 4.758, "c": 15.648}, "sites": [["Mg", "4e", 0, 0, 0.093], ["Mg", "4f", "1/3", "2/3", 0.1558], ["Ni", "4f", "1/3", "2/3", 0.6254], ["Ni", "6g", 0.5, 0, 0], ["Ni", "6h", 0.8358, 0.6716, 0.25]], "relaxed_in": "r²SCAN", "starting_structure": "a measured one from the Crystallography Open Database"}, "ground_state": {"method": "r²SCAN", "program": "our DFT code", "energy_above_hull_meV_per_atom": 0, "magnetic_order": "ferromagnetic", "kind_of_order_is_decided_in_this_method": false}, "notes_on_the_results": {"notes": ["The gradient at Ni1, Ni2 and Ni3 is less sure than the known error says. In our repeats of gradients over 0.3 × 10²¹ V/m² that passed our other checks, our DFT code's and VASP's sizes differed by over a quarter at 17 of 48 sites of Ni and 12 of 44 of Ir, against 4% of all others.", "At Ni1, Ni2 and Ni3, a coarser mesh of k-points may change the gradient by up to a quarter, or by 0.04 × 10²¹ V/m² where it is small.", "At Mg2 the asymmetry comes out as 0.00, with Vzz along c (towards a neighbouring Mg), and 25Mg's coupling and highest NQR line as 0.191 and 0.057 MHz. Only Vzz is given as a value, and it shows only that the gradient is near zero, since in a metal so small a one may be mostly the k-mesh's noise.", "Where the asymmetry is near 1, Vzz's sign and axis say little.", "The remaining notes are on the crystal's structure and ground state.", "The magnetic order is undecided, since the lowest states are too close to rank with confidence. DFT often gives a metal weak moments that the real one lacks, so this one's may not be real."]}, "run_times": {"this_property": ["Our DFT code, r²SCAN single point with electric field gradients, 2 runs (24 atoms, spin-polarised): 93 s (484 k-points) and 2.0 min (784 k-points) on 16 vCPUs (AMD EPYC)."]}}